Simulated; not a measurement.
{"material": "amorphous P₀.₆Al₀.₄O₂.₁ on GaN", "family": "amorphous insulators on GaN and silicon carbide", "design": {"channel": "GaN", "host": "P", "guest": "Al", "share": 0.4, "nitrogen": 0}, "what": "one cell of amorphous P₀.₆Al₀.₄O₂.₁", "formula": "Al15O80P23", "method": "Quenched from the melt with the learned potential PET-MAD, which also gave the vibrations, and relaxed with its cell in r²SCAN (our DFT code). The gap with vibrations is from one snapshot, so its difference from the gap at rest is noisy. A gap is at Γ. It passes over one filled level for every 20 anions, and up to as many empty ones that are spread over fewer than ten atoms. The optical permittivity is from r²SCAN in VASP.", "check_against_measurements": {"summary": "Barriers for holes were compared with 18 photoemission values from three groups, mostly of simple oxides on GaN. A change of insulator within one group's values was 0.63 eV off, against 1.03 eV for predicting no change, but among the metal oxides alone it was hardly better than predicting no change. Barriers for electrons failed the same check (1.6 eV off, no better than no change), and oxynitrides, the interface's own dipole and the other properties are unchecked.", "properties": {"barrier for holes": {"bar": "missed, with an error in a change of 0.63 eV, where 0.5 was allowed and predicting no change gives 1.03", "least_change_taken_as_resolved": "0.65 eV"}}, "failed": {"barrier for electrons": "an error in a change of 1.63 eV, against a bar of 0.50 and 1.60 for predicting no change"}}, "known_limit": "Against 12 measured cases on GaN and SiC, ten of this method's conduction edges were within about 0.8 eV, as often high as low. MgO's was about 3 eV too low, and that of an oxide of Al and Ti 1.5 eV too high. So a change in the barrier for electrons between insulators was no better than predicting none.", "caveats": ["By our own rule, a cell is partly crystallised if its cations' strongest Bragg peak is over half a perfect crystal's. Glassy ones have 0.15 to 0.4 of it, and some lie between.", "The hybrid's gaps of these glasses can miss those of real films by about 2 eV either way. Silica's is 9.9 eV against a measured 8.9 (Afanas'ev and Stesmans, 2000), and MgO's barriers on GaN are 2.3 eV for holes and 0.1 for electrons, against a measured 1.2 and 2.8 (Supardan and colleagues, 2019)."], "quench_ps": 14.4, "partly_crystallised": false, "density_g_cm3": 2.162, "optical_permittivity_zz": 2.082, "gap_ev": {"r2scan": 5.228, "hse06": 6.313, "dielectric_dependent_pbe0": 9.459, "dielectric_dependent_pbe0_with_vibrations": 9.325}, "cations": {"Al": {"anions_around": 4.267, "median_bond_angstrom": 1.78}, "P": {"anions_around": 4.0, "median_bond_angstrom": 1.522}}, "largest_force_left_ev_angstrom": 0.021, "structure_from_learned_potential": {"lattice_angstrom": [[12.265, 0.0, 0.0], [0.0, 12.265, 0.0], [0.0, 0.0, 12.265]], "sites_fractional": [["O", 0.2386, 0.1913, 0.4089], ["O", 0.5011, 0.0698, 0.6155], ["O", 0.3391, 0.8249, 0.7927], ["O", 0.4412, 0.6637, 0.723], ["O", 0.0957, 0.3108, 0.667], ["O", 0.8, 0.1936, 0.3867], ["O", 0.7685, 0.7046, 0.1595], ["P", 0.8952, 0.2478, 0.8427], ["O", 0.4749, 0.3213, 0.1566], ["O", 0.0003, 0.8818, 0.4961], ["O", 0.9241, 0.2045, 0.7342], ["O", 0.6834, 0.9008, 0.2015], ["O", 0.3014, 0.4069, 0.0268], ["O", 0.4492, 0.1694, 0.9793], ["P", 0.3662, 0.4439, 0.9293], ["O", 0.4715, 0.5043, 0.9737], ["P", 0.4937, 0.7994, 0.3584], ["P", 0.2542, 0.8138, 0.6938], ["O", 0.0377, 0.7235, 0.9483], ["O", 0.2363, 0.692, 0.6804], ["O", 0.8409, 0.2395, 0.1475], ["P", 0.4074, 0.3603, 0.5931], ["O", 0.4988, 0.2803, 0.6285], ["Al", 0.9406, 0.6449, 0.868], ["P", 0.237, 0.0974, 0.4906], ["O", 0.5568, 0.6629, 0.0622], ["P", 0.4007, 0.8687, 0.1489], ["O", 0.1992, 0.1316, 0.6033], ["O", 0.7355, 0.0499, 0.076], ["Al", 0.7576, 0.186, 0.0459], ["Al", 0.27, 0.3318, 0.3986], ["P", 0.8025, 0.7406, 0.0472], ["O", 0.9345, 0.4238, 0.0454], ["O", 0.5261, 0.7829, 0.8627], ["O", 0.3063, 0.8686, 0.597], ["O", 0.2656, 0.2052, 0.1268], ["Al", 0.7314, 0.7868, 0.2749], ["O", 0.2006, 0.49, 0.6708], ["O", 0.5019, 0.86, 0.6758], ["O", 0.2978, 0.3142, 0.644], ["P", 0.8971, 0.7224, 0.68], ["O", 0.8294, 0.6554, 0.7601], ["Al", 0.7926, 0.2892, 0.2822], ["O", 0.8431, 0.3701, 0.8562], ["O", 0.3429, 0.0369, 0.486], ["Al", 0.0181, 0.8603, 0.7614], ["O", 0.4185, 0.1619, 0.771], ["O", 0.0048, 0.0575, 0.6005], ["O", 0.1523, 0.8777, 0.7246], ["P", 0.4592, 0.7809, 0.7595], ["P", 0.0095, 0.8358, 0.9918], ["Al", 0.9498, 0.3362, 0.1627], ["Al", 0.0709, 0.1651, 0.6763], ["O", 0.422, 0.5504, 0.1715], ["O", 0.1275, 0.0679, 0.1939], ["O", 0.0525, 0.6932, 0.3847], ["O", 0.033, 0.6861, 0.177], ["P", 0.7049, 0.023, 0.1958], ["O", 0.4134, 0.3422, 0.8658], ["O", 0.2537, 0.0058, 0.9113], ["P", 0.1882, 0.1034, 0.8979], ["P", 0.1849, 0.3807, 0.6181], ["O", 0.8996, 0.6857, 0.563], ["O", 0.6485, 0.283, 0.053], ["O", 0.0114, 0.7092, 0.7451], ["O", 0.2074, 0.63, 0.2727], ["P", 0.1477, 0.1687, 0.1252], ["Al", 0.3228, 0.5726, 0.7072], ["O", 0.9946, 0.51, 0.8689], ["O", 0.3969, 0.3549, 0.4704], ["O", 0.8979, 0.8299, 0.0571], ["O", 0.1773, 0.3887, 0.4946], ["O", 0.8202, 0.033, 0.2626], ["P", 0.393, 0.2121, 0.885], ["O", 0.487, 0.8849, 0.0618], ["Al", 0.1688, 0.9296, 0.1752], ["O", 0.8309, 0.1774, 0.9194], ["P", 0.0212, 0.0015, 0.4912], ["O", 0.3553, 0.753, 0.1419], ["O", 0.4586, 0.883, 0.2634], ["P", 0.5247, 0.1632, 0.691], ["O", 0.4921, 0.8676, 0.4594], ["O", 0.2639, 0.2124, 0.8843], ["O", 0.1176, 0.1365, 0.0028], ["O", 0.0931, 0.8896, 0.0618], ["O", 0.3088, 0.9502, 0.1448], ["P", 0.8205, 0.0706, 0.3872], ["O", 0.0062, 0.2982, 0.9003], ["O", 0.0726, 0.263, 0.1533], ["Al", 0.432, 0.9439, 0.568], ["O", 0.8424, 0.6469, 0.9771], ["P", 0.9483, 0.4124, 0.9247], ["O", 0.9536, 0.0623, 0.4024], ["O", 0.6263, 0.1011, 0.242], ["O", 0.1064, 0.1124, 0.8058], ["O", 0.7116, 0.8034, 0.9891], ["O", 0.8345, 0.7876, 0.3627], ["O", 0.7618, 0.003, 0.4646], ["O", 0.4196, 0.474, 0.6388], ["P", 0.5955, 0.3421, 0.1482], ["Al", 0.3308, 0.3312, 0.1527], ["P", 0.105, 0.7072, 0.271], ["Al", 0.9411, 0.7587, 0.442], ["O", 0.2794, 0.3798, 0.2705], ["Al", 0.5715, 0.7916, 0.9944], ["O", 0.1416, 0.0172, 0.4479], ["O", 0.3143, 0.5193, 0.8495], ["O", 0.9874, 0.9088, 0.8915], ["O", 0.627, 0.1763, 0.7492], ["O", 0.4094, 0.7073, 0.3559], ["O", 0.6053, 0.4732, 0.1188], ["O", 0.8906, 0.8485, 0.6907], ["Al", 0.3405, 0.6517, 0.2429], ["O", 0.6576, 0.3351, 0.2541], ["O", 0.6034, 0.7494, 0.3315], ["P", 0.5118, 0.5528, 0.087], ["O", 0.1533, 0.8283, 0.271], ["O", 0.8979, 0.382, 0.2825]]}, "structure_after_r2scan": {"lattice_angstrom": [[12.304, 0.354, 0.21], [0.354, 12.055, -0.075], [0.21, -0.075, 12.427]], "sites_fractional": [["O", 0.2393, 0.1869, 0.4096], ["O", 0.4912, 0.0524, 0.6065], ["O", 0.3385, 0.8238, 0.7872], ["O", 0.4423, 0.648, 0.7329], ["O", 0.0977, 0.3086, 0.6667], ["O", 0.7935, 0.2189, 0.3922], ["O", 0.7716, 0.7113, 0.1567], ["P", 0.9062, 0.2473, 0.8534], ["O", 0.4797, 0.3167, 0.1503], ["O", 0.9896, 0.8908, 0.4853], ["O", 0.9322, 0.2047, 0.7435], ["O", 0.6825, 0.9122, 0.2259], ["O", 0.306, 0.4026, 0.0289], ["O", 0.4554, 0.1587, 0.9751], ["P", 0.3662, 0.438, 0.9288], ["O", 0.4696, 0.5004, 0.9637], ["P", 0.488, 0.7865, 0.3461], ["P", 0.255, 0.8108, 0.6927], ["O", 0.0363, 0.728, 0.9459], ["O", 0.239, 0.6875, 0.6825], ["O", 0.8504, 0.2489, 0.1552], ["P", 0.4089, 0.3464, 0.591], ["O", 0.5014, 0.2632, 0.6259], ["Al", 0.9422, 0.6536, 0.8643], ["P", 0.2373, 0.0887, 0.4857], ["O", 0.5549, 0.6584, 0.0472], ["P", 0.3921, 0.868, 0.1478], ["O", 0.2034, 0.1213, 0.6008], ["O", 0.76, 0.0467, 0.0997], ["Al", 0.7787, 0.1807, 0.0589], ["Al", 0.2757, 0.3266, 0.4003], ["P", 0.7989, 0.7508, 0.0455], ["O", 0.9342, 0.4361, 0.0463], ["O", 0.5254, 0.7829, 0.8554], ["O", 0.305, 0.8596, 0.5931], ["O", 0.2668, 0.203, 0.1276], ["Al", 0.7274, 0.7834, 0.2774], ["O", 0.2003, 0.4853, 0.6784], ["O", 0.5012, 0.8377, 0.664], ["O", 0.2997, 0.303, 0.6422], ["P", 0.8996, 0.7356, 0.6816], ["O", 0.8313, 0.6719, 0.7615], ["Al", 0.7902, 0.309, 0.2843], ["O", 0.8439, 0.3706, 0.8691], ["O", 0.341, 0.0184, 0.4732], ["Al", 0.0169, 0.8716, 0.761], ["O", 0.4241, 0.1485, 0.7701], ["O", 0.0116, 0.0533, 0.6096], ["O", 0.1521, 0.8807, 0.7252], ["P", 0.4594, 0.7698, 0.7557], ["P", 0.0045, 0.8434, 0.9901], ["Al", 0.9487, 0.3532, 0.1654], ["Al", 0.0784, 0.1619, 0.6807], ["O", 0.4219, 0.5476, 0.1598], ["O", 0.1183, 0.0785, 0.1934], ["O", 0.0452, 0.6964, 0.3782], ["O", 0.0271, 0.6937, 0.1739], ["P", 0.7124, 0.0318, 0.2156], ["O", 0.4174, 0.3334, 0.8636], ["O", 0.2592, 0.9996, 0.9157], ["P", 0.1952, 0.1028, 0.9009], ["P", 0.187, 0.3772, 0.6208], ["O", 0.9042, 0.6958, 0.5666], ["O", 0.6598, 0.2703, 0.0549], ["O", 0.0128, 0.7172, 0.7438], ["O", 0.2019, 0.6294, 0.2623], ["P", 0.1481, 0.1769, 0.1254], ["Al", 0.3226, 0.5632, 0.712], ["O", 0.991, 0.5121, 0.865], ["O", 0.401, 0.3408, 0.47], ["O", 0.8895, 0.8406, 0.0519], ["O", 0.1829, 0.39, 0.4993], ["O", 0.8197, 0.0389, 0.2891], ["P", 0.3992, 0.2023, 0.8832], ["O", 0.4791, 0.8844, 0.0613], ["Al", 0.157, 0.9347, 0.1723], ["O", 0.8522, 0.1731, 0.9323], ["P", 0.0189, 0.0083, 0.4944], ["O", 0.3498, 0.7522, 0.1381], ["O", 0.4473, 0.8782, 0.2608], ["P", 0.5255, 0.1411, 0.6818], ["O", 0.4939, 0.8488, 0.4501], ["O", 0.2701, 0.2087, 0.887], ["O", 0.1218, 0.1425, 0.0049], ["O", 0.0826, 0.8963, 0.0616], ["O", 0.2978, 0.9533, 0.1474], ["P", 0.8173, 0.0946, 0.4063], ["O", 0.0134, 0.3025, 0.9028], ["O", 0.0762, 0.2807, 0.1517], ["Al", 0.4302, 0.9269, 0.5596], ["O", 0.842, 0.6562, 0.9721], ["P", 0.948, 0.4187, 0.9275], ["O", 0.9503, 0.0876, 0.4209], ["O", 0.6305, 0.1204, 0.2488], ["O", 0.1171, 0.1138, 0.8094], ["O", 0.7023, 0.8141, 0.9953], ["O", 0.8179, 0.7823, 0.3737], ["O", 0.7606, 0.0371, 0.4912], ["O", 0.4183, 0.4616, 0.6375], ["P", 0.5987, 0.338, 0.1436], ["Al", 0.3355, 0.3258, 0.1533], ["P", 0.0977, 0.7113, 0.2652], ["Al", 0.9321, 0.7639, 0.4418], ["O", 0.2879, 0.3759, 0.2745], ["Al", 0.5656, 0.7909, 0.9859], ["O", 0.138, 0.0172, 0.4451], ["O", 0.3079, 0.5129, 0.8526], ["O", 0.9853, 0.9191, 0.892], ["O", 0.6306, 0.1411, 0.7308], ["O", 0.4037, 0.698, 0.3459], ["O", 0.6059, 0.4663, 0.1008], ["O", 0.8925, 0.8641, 0.6918], ["Al", 0.3351, 0.648, 0.235], ["O", 0.6543, 0.3462, 0.2494], ["O", 0.5968, 0.733, 0.3075], ["P", 0.5106, 0.5492, 0.0731], ["O", 0.1425, 0.8328, 0.2668], ["O", 0.8881, 0.4049, 0.2815]]}, "run_times": ["r²SCAN and HSE06 on the channel's crystal in our DFT code (4 atoms): 11 s on 16 vCPUs (Intel Xeon).", "melt, quench and vibrations of the glass with PET-MAD, 6 runs (118 atoms): 1,364 to 1,932 s each on 4 vCPUs (AMD EPYC, Intel Xeon).", "r²SCAN relaxation of the glass in our DFT code, 6 runs (118 atoms): 126 to 935 s each on 16 vCPUs (AMD EPYC, Intel Xeon).", "levels of the glass in our DFT code, once with HSE06 and twice with dielectric-dependent PBE0, 6 runs (118 atoms): 244 to 458 s each on 16 vCPUs (AMD EPYC, Intel Xeon).", "melt and quench of the insulator on the channel with PET-MAD, 10 runs (301 atoms): 722 to 1,872 s each on 16 vCPUs (AMD EPYC, Intel Xeon).", "r²SCAN relaxation of the stack in our DFT code, 10 runs (391 atoms): 508 to 863 s each on 16 vCPUs (AMD EPYC, Intel Xeon)."]}